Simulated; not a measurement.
{"formula": "Y4InN2S", "space_group": "P-6m2", "property": "relaxed structure and formation energy", "method": {"name": "r²SCAN", "program": "dft", "known_error": "On compounds other than oxides and halides in our tests, it missed measured formation enthalpies by 0.06 eV per atom and volumes by 1.6% on average. Its competing phases and elements may have used any of our builds. Put on one zero, their energies agreed within 0.13 meV per atom in nine of ten, but about one magnetic run in fifty ended in another state."}, "notes": ["A learned potential took the relaxation's first steps, and DFT finished it. No distortion of lower symmetry was looked for, except any that an order of spins or orbitals brings, so the crystal may be unstable against one.", "The hull is built from a list of measured and predicted phases of these elements, in the same method. Most of those were relaxed by a learned potential and then loosely by DFT, which in a few left the potential's cell as it was.", "In our tests the cohesive energies of 22 transition metals missed by 0.4 eV per atom on average, and a compound carries its elements' errors in proportion.", "The states at the Fermi level are averaged over about 0.1 eV.", "A label such as Y1 counts that element's sites, in the structure's order.", "Our list of phases has no other structure of this formula, so none was compared."], "values": {"formation_energy_eV_per_atom": -1.643, "energy_above_hull_meV_per_atom": 63, "cohesive_energy_eV_per_atom": 5.57, "band_gap_eV": 0.0, "states_at_fermi_level_per_eV_per_atom": 0.41, "unenhanced_sommerfeld_coefficient_mJ_per_K2_per_mol_of_atoms": 0.98, "density_g_per_cm3": 5.62, "volume_Å3_per_atom": 19.58, "magnetic_order": "none", "dimensions_of_bonding": 3, "is_polar": false, "nearest_neighbours_Å": {"Y–N": 2.43, "Y–S": 2.79, "Y–In": 3.28}, "neighbours": {"Y1": "3 N at 2.43 Å, 3 S at 2.79 Å and 9 Y (3 at 3.35 and 6 at 3.58 Å) [YN₃S₃ octahedron, angles 80 to 95°]", "Y2": "3 N at 2.47 Å, 3 In at 3.28 Å and 9 Y (3 at 3.35 and 6 at 3.58 Å)", "In": "6 Y at 3.28 Å and 6 In at 3.58 Å [anticuboctahedron]", "N": "6 Y (3 at 2.43 and 3 at 2.47 Å)", "S": "6 Y at 2.79 Å"}, "lowest_mixture_of_other_formulas": [{"formula": "Y3N2S", "space_group": "P-3m1", "share_of_atoms": 0.643, "formation_energy_eV_per_atom": -2.062, "structure_is_from": "OQMD"}, {"formula": "Y3InN", "space_group": "Pm-3m", "share_of_atoms": 0.179, "formation_energy_eV_per_atom": -1.178, "structure_is_by_analogy": true}, {"formula": "Y3In5", "space_group": "Pnma", "share_of_atoms": 0.143, "formation_energy_eV_per_atom": -0.621, "structure_is_from": "the Materials Project"}, {"formula": "YS", "space_group": "Fm-3m", "share_of_atoms": 0.036, "formation_energy_eV_per_atom": -2.264, "structure_is_from": "the Materials Project"}], "energy_above_that_mixture_meV_per_atom": 63}, "structure": {"cell": {"a": 3.579, "c": 14.119}, "sites": [["Y", "2g", 0, 0, 0.3669], ["Y", "2h", "1/3", "2/3", 0.1805], ["In", "1a", 0, 0, 0], ["N", "2i", "2/3", "1/3", 0.2765], ["S", "1d", "1/3", "2/3", 0.5]], "relaxed_in": "r²SCAN", "before_relaxation": {"source": "a calculated one from the Open Quantum Materials Database", "space_group": "P-6m2", "cell": {"a": 3.575, "c": 14.197}, "sites": [["Y", "2g", 0, 0, 0.3675], ["Y", "2h", "1/3", "2/3", 0.181], ["In", "1a", 0, 0, 0], ["N", "2i", "2/3", "1/3", 0.2758], ["S", "1d", "1/3", "2/3", 0.5]]}}, "notes_on_the_results": {"notes": ["Through its 3 N and 3 S, Y1 shares a face with 1 Y, edges with 9 Y, and corners with 9 Y (Y–N/S–Y 137 to 178°). Through its 3 N, Y2 shares edges with 3 Y, and corners with 9 Y (Y–N–Y 93 to 178°). That count leaves out In.", "The formation energy is relative to hcp Y (ferromagnetic in r²SCAN, unlike the real metal; the moments lower that metal by about 40 meV per Y atom), tetragonal In, N₂ molecules and orthorhombic S₈.", "No lower state came from starting with parallel or opposed spins."]}, "run_times": {"relaxation_and_ground_state": ["The learned potential PET-MAD, first guess at the structure, which DFT may not use (8 atoms): 12 s on 4 vCPUs (AMD EPYC).", "r²SCAN single point, 9 runs (8 atoms): from 8 s (300 k-points, light settings) to 19 s (300 k-points, spin-polarised, light settings) on 4 vCPUs (AMD EPYC), summing to 2.3 min.", "r²SCAN single point, 2 runs (16 atoms, 150 k-points, spin-polarised, light settings): 10 to 13 s each on 16 vCPUs (AMD EPYC).", "r²SCAN relaxation (8 atoms, 363 k-points, 6 steps): 18 s on 4 vCPUs (AMD EPYC).", "r²SCAN single point with band energies (8 atoms, 363 k-points, bands at 125 k-points): 21 s on 4 vCPUs (AMD EPYC).", "Together these used 19 vCPU-minutes."]}}